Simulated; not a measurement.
{"formula": "ZrMo2O8", "space_group": "Pmn2_1", "property": "spontaneous polarisation and its reversal", "method": {"name": "r²SCAN, by the Berry phase along a path from a relaxed non-polar structure, at 0 K", "program": "The DFT code, with our own scripts for that structure, the path, the branch and the barrier", "known_error": "The error of these figures isn't known, since our tests against measurement counted no such run."}, "notes": ["Of six far references that were found, DFT was given only the two that a learned potential, PET-OMat, chose after relaxing each itself. No value here is the potential's.", "The search can miss a real ferroelectric, as in our tests it did NaNO₂, which reverses by turning its groups.", "The remaining notes are on the crystal's structure and ground state.", "A real form can lie above another if it is made at high pressure or temperature. DFT can also misrank two forms, as r²SCAN puts rutile above anatase, and hcp Co above bcc.", "In a wide-gap oxide of Ti, V, Nb, Ta, Mo or W, the gap in r²SCAN is typically 0 to 15% below the measured edge of absorption, by our tests."], "caution": "Some of these results are doubtful; see the notes after them.", "values": {"spontaneous_polarisation_μC_per_cm2": null, "switching_barrier_upper_bound_meV_per_atom": null, "polar_well_depth_upper_bound_meV_per_atom": null, "ideal_switching_field_upper_bound_MV_per_cm": null}, "structure": {"cell": {"a": 5.908, "b": 7.342, "c": 9.194}, "sites": [["Zr", "2a", 0, 0.2389, 0], ["Mo", "2a", 0, 0.078, 0.4012], ["Mo", "2a", 0, 0.5459, 0.676], ["O", "2a", 0, 0.1268, 0.2119], ["O", "2a", 0, 0.2756, 0.4991], ["O", "2a", 0, 0.3494, 0.7951], ["O", "2a", 0, 0.7238, 0.7929], ["O", "4b", 0.2433, 0.9453, 0.447], ["O", "4b", 0.2455, 0.4196, 0.0725]], "relaxed_in": "r²SCAN", "starting_structure": "a calculated one from the Materials Project"}, "ground_state": {"method": "r²SCAN", "program": "dft", "energy_above_hull_meV_per_atom": 8, "magnetic_order": "none"}, "notes_on_the_results": {"notes": ["This run failed a check, so its figures are only in these notes, as calculated, and aren't given as values. The route that was found is so long and so high that it says little of the crystal's own polarisation.", "The polarisation came out as 28.0 μC/cm², along +c. The polarisation is the change from the reference, a non-polar structure halfway to the reversed crystal, on the one branch that the Berry phase follows over 10 points of a path from there to the crystal, which are interpolated and not relaxed. It is the charge that this route carries, and one that moves other atoms, or turns whole molecules, can give another size or the opposite sign.", "Relaxed with its symmetry held, the reference has space group P-1, and came out 115 meV per atom above the crystal.", "With its own axes and origin, it has a = 5.781 Å, b = 6.837 Å, c = 9.585 Å, alpha = 97.79°, beta = 98.06° and gamma = 95.62°, with Zr at 1a (0, 0, 0), Zr at 1h (0.5, 0.5, 0.5), Mo at 2i (0.0352, 0.2277, 0.6467), Mo at 2i (0.4293, 0.6613, 0.8633), O at 1b (0, 0, 0.5), O at 1e (0.5, 0.5, 0), O at 2i (0.0193, 0.9054, 0.2099), O at 2i (0.1784, 0.4585, 0.7885), O at 2i (0.2014, 0.6454, 0.4144), O at 2i (0.2599, 0.2231, 0.0788), O at 2i (0.2693, 0.8454, 0.9338), O at 2i (0.3067, 0.2878, 0.5757) and O at 2i (0.4743, 0.6828, 0.6833).", "From the reference to the crystal, the crystal's sites move along the polarisation by Zr −0.10, Mo1 +0.29, Mo2 +0.21, O1 +0.04, O2 −0.11, O3 +0.31, O4 −0.19, O5 +0.12 and O6 −0.14 Å, measured from the mean of the O atoms. The largest shift in any direction is 2.01 Å, of O.", "Barrier to reversal: at most 219 meV per atom, at 51% of the way from the crystal to the reference. The points between the two are interpolated and not relaxed, so the hump may be far smaller or absent on a better path, and another route could be easier. Without the hump, the barrier would be the reference's own height.", "No switching field is given, since that needs a clear barrier, and a polarisation that is sizeable and grows steadily all along the path.", "The path has a gap at every point that was calculated, and the reference's is 1.73 eV.", "The search found only far references, which take a large shear, or a shift of over 1.2 Å for some atom or 0.56 Å as a root mean square. A real crystal may well not switch by so long a route.", "The remaining notes are on the crystal's structure and ground state.", "The crystal lies 8 meV per atom above another structure of this formula, a measured one (COD 1540280) in space group C2/c."]}, "run_times": {"this_property": ["The learned potential PET-OMat, screening of polarisation-switching paths (22 atoms, 6 paths): 34 s on 4 vCPUs (Intel Xeon).", "r²SCAN relaxation, 4 runs (22 atoms): from 8 s (30 k-points, 2 steps) to 18 s (24 k-points, 20 steps) on 16 vCPUs (AMD EPYC), summing to 50 s.", "r²SCAN single point (22 atoms, 120 k-points): 16 s on 16 vCPUs (AMD EPYC).", "r²SCAN single point (22 atoms, 126 k-points): 24 s on 4 vCPUs (AMD EPYC).", "r²SCAN single point with band energies, 2 runs (22 atoms, 30 k-points): 10 s (bands at 30 k-points) and 17 s (bands at 110 k-points) on 16 vCPUs (AMD EPYC).", "r²SCAN single point with Berry-phase polarisation, 10 runs (22 atoms, 120 k-points): 52 s to 1.8 min each on 16 vCPUs (AMD EPYC), summing to 14 min.", "Together these used 4.2 vCPU-hours."]}}